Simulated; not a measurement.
{"material": "amorphous SiO₂/largely crystalline HfO₂ with an oxide layer of 75% Zr and 25% P", "family": "dipole layers between amorphous silica and largely crystalline hafnia", "design": {"dopant": "P", "codopant": "Zr", "share": 75}, "added_cations_1e14_per_cm2": {"P": 1.81, "Zr": 5.44}, "method": "Learned potentials made this structure. NEP89 quenched the two films, and PET-MAD relaxed them, and then, with every mass set to 25 u, melted the middle of the stack at 5000 K, held it at 3200 K for 4.5 ps, cooled it to 1400 K in 9 ps and then to 100 K, and relaxed it. r²SCAN at 500 eV (PAW, Γ point, dipole correction) then relaxed it for up to 12 steps, towards 0.12 eV/Å. Atoms tagged 0 stayed where the potentials put them, and those tagged 2 moved as one body. The undoped stacks' and crystalline oxides' values were calculated beforehand in the DFT code, with the same PAW files. A threshold shift is the vacuum step of a blank, which is the same stack with a layer of HfO₂, less this stack's. In trials with P alone, no chain of bonds joined the silica to the hafnia in 3 of 16 cells. The shift of such a cell is that of two separate faces with the oxide between them, and not of a bonded gate stack.", "check_against_measurements": "This method missed its check: for six elements, differences between mean shifts were 0.32 V off, where 0.25 was allowed and predicting no change gives 0.44. That supports a large change's direction, and not its size. The other quantities are unchecked. No measured shift was compared for P. No measured shift was compared for Zr.", "limits": "There is no silicon channel, gate metal or fixed charge, and the layer was put at the interface by hand. The potentials have no explicit long-range electrostatics. PET-MAD's energies favour large dipoles more than r²SCAN's do, so it probably exaggerates differences between layers. The slab's free faces can set its gap. The melt's height is fixed by an assumed volume for each oxide, which the added thickness mostly repeats.", "note": "This is one small glass. Its step scatters from glass to glass by 0.6 to 1.2 V, depending on the layer, so only the mean of many is a prediction. A state's shares are as the DFT code divides it among the atoms, and another division would give other shares.", "zero_of_the_shifts": "The blank only adds HfO₂ to HfO₂, which should shift nothing, yet its vacuum step lies 0.26 ± 0.05 V from that of the stack with no layer, for an unknown cause. So the zero of these shifts is unsure by about that much, and those from the blank were mostly more negative than the measured ones. This layer's mean shift is negative from the blank and positive from the stack with no layer, so the calculation doesn't show which way it moves a threshold.", "threshold_shift_of_all_cells_V": {"mean": -0.114, "standard_error": 0.075, "cells": 125, "mean_from_the_stack_with_no_layer": 0.138}, "r2SCAN": {"vacuum_step_hafnia_less_silica_eV": -2.287, "slab_gap_eV": 3.973, "highest_filled_state_shares": {"O": 0.96, "Si": 0.03, "Hf": 0.0, "Zr": 0.01, "P": 0.0}, "lowest_empty_state_shares": {"O": 0.4, "Si": 0.0, "Hf": 0.6, "Zr": 0.0, "P": 0.0}, "threshold_shift_V": 0.661, "largest_force_left_eV_per_angstrom": 0.054, "dopants": {"P": {"effective_coordination_number": 3.96, "oxygen_bond_angstrom": 1.535, "share_of_its_oxygens_on_Si": 0.25, "share_of_its_oxygens_on_Hf": 0.5}, "Zr": {"effective_coordination_number": 5.08, "oxygen_bond_angstrom": 2.062, "share_of_its_oxygens_on_Si": 0.42, "share_of_its_oxygens_on_Hf": 0.5}}, "Si_O_Si_bridges": 41, "oxygens_on_one_Si": 14, "O_O_bonds": 0}, "structure_from_the_learned_potentials": {"cell_angstrom": [10.5, 10.5, 30.0], "elements": "O Si O O O O O O O O O O O Si Si Si O O Si Si O O O O Si Si O Si Si O Si O Si O O O O Si O Si Si O O O Si O O O O O Si O O O O O O O Si O Si O Si O O Si Si Si Si O O O O Hf O O O Hf O O O Hf O O Hf O O Hf Hf O O Hf O O O O Hf O O O O Hf Hf O Hf O Hf Hf O Hf O O O Hf O O Hf O O Hf O O O Hf Hf O Hf O O O O Hf Hf O O Hf O O O O O Hf O O O Zr O O O Zr O O O O O O O O P Zr P O O Zr Zr O O Zr O", "tags": "1001100011101111001100100000111001101100011111010110100111100001110011001211212221112211222111111221212222212112122211212211211122122112211122211111111111111111111111111", "positions_angstrom": [[7.453, 8.528, 12.36], [8.002, 7.991, 6.374], [7.133, 3.147, 7.745], [7.84, 6.587, 9.783], [0.521, 4.325, 9.873], [8.863, 3.274, 5.837], [6.727, 7.056, 5.987], [1.797, 2.548, 8.824], [10.257, 7.534, 13.459], [4.336, 4.835, 13.014], [1.131, 6.185, 11.386], [3.029, 1.208, 6.91], [8.522, 0.384, 11.731], [5.455, 0.49, 13.785], [9.928, 4.892, 15.265], [4.618, 6.258, 13.692], [7.755, 9.486, 5.712], [6.931, 1.698, 5.488], [4.512, 4.459, 11.444], [3.896, 8.787, 12.541], [6.109, 5.636, 8.12], [7.339, 0.576, 7.849], [9.987, 2.05, 13.333], [2.779, 5.827, 8.726], [5.842, 5.8, 6.533], [6.678, 1.872, 8.615], [9.803, 2.257, 8.293], [6.895, 0.259, 6.29], [5.022, 9.172, 9.784], [9.918, 3.274, 15.596], [0.015, 6.096, 12.618], [10.271, 7.116, 8.505], [10.006, 3.238, 6.974], [2.394, 8.508, 13.008], [5.007, 2.957, 11.362], [5.298, 10.439, 6.292], [5.656, 5.359, 10.724], [6.385, 2.169, 11.638], [10.113, 4.796, 7.42], [2.876, 5.554, 7.126], [8.895, 7.682, 9.164], [7.081, 2.07, 10.16], [7.309, 2.774, 12.815], [6.52, 9.755, 10.172], [7.839, 9.51, 11.141], [0.356, 5.09, 13.89], [8.03, 8.326, 7.959], [3.036, 4.503, 10.83], [1.516, 6.285, 6.541], [4.579, 9.651, 13.735], [9.99, 1.038, 12.051], [4.183, 9.732, 8.458], [5.8, 0.775, 12.231], [0.881, 2.665, 6.325], [4.234, 6.1, 6.402], [9.074, 8.832, 10.277], [4.626, 7.346, 12.514], [4.028, 9.393, 11.052], [1.831, 5.29, 10.129], [3.01, 3.944, 6.933], [10.464, 6.344, 7.081], [6.355, 4.455, 5.718], [4.367, 0.51, 7.496], [8.959, 5.905, 12.24], [0.042, 1.84, 10.77], [6.249, 6.314, 9.566], [2.219, 2.569, 7.244], [7.271, 3.165, 6.132], [0.352, 2.736, 9.501], [5.298, 7.615, 9.519], [9.401, 7.14, 6.075], [5.075, 1.674, 8.398], [7.352, 5.126, 20.38], [9.277, 10.074, 24.084], [4.065, 2.534, 20.871], [9.577, 5.567, 19.296], [5.776, 8.61, 22.69], [9.149, 3.987, 20.447], [2.276, 0.833, 22.504], [2.277, 3.358, 22.692], [7.527, 0.867, 24.46], [7.735, 6.623, 19.022], [4.504, 1.716, 14.38], [1.57, 5.611, 19.58], [7.526, 7.492, 22.98], [4.025, 6.118, 24.451], [1.675, 8.405, 18.604], [2.112, 9.191, 20.37], [2.277, 10.075, 24.085], [4.028, 8.926, 24.511], [9.275, 0.827, 22.501], [5.919, 9.086, 20.314], [9.59, 0.332, 15.157], [0.518, 3.057, 20.861], [0.78, 1.046, 17.224], [1.946, 0.044, 15.113], [7.367, 1.369, 19.096], [4.027, 0.868, 24.455], [2.277, 8.608, 22.693], [7.658, 7.83, 20.904], [5.777, 6.084, 22.499], [2.437, 4.253, 20.554], [4.026, 2.243, 22.985], [9.276, 3.353, 22.695], [5.777, 4.827, 24.081], [7.524, 3.677, 24.51], [4.025, 7.494, 22.982], [0.647, 1.705, 19.111], [7.526, 8.926, 24.507], [6.482, 4.898, 15.957], [8.385, 5.345, 14.938], [0.528, 3.674, 24.51], [7.524, 2.62, 20.896], [5.778, 10.076, 24.084], [9.278, 8.605, 22.692], [0.524, 6.116, 24.46], [9.321, 9.083, 20.466], [4.202, 5.109, 20.36], [9.28, 6.077, 22.499], [2.098, 9.785, 17.037], [2.271, 6.082, 22.501], [4.027, 3.677, 24.51], [0.296, 0.013, 20.149], [0.652, 6.6, 18.167], [0.526, 7.488, 22.985], [7.182, 3.053, 15.846], [5.745, 3.978, 20.594], [4.971, 6.302, 16.794], [0.527, 8.924, 24.512], [7.526, 6.118, 24.452], [5.478, 0.31, 19.296], [2.276, 4.826, 24.083], [7.525, 2.24, 22.986], [9.257, 2.515, 19.016], [5.847, 2.872, 18.868], [0.527, 2.24, 22.984], [5.776, 3.36, 22.69], [7.318, 5.42, 17.593], [10.422, 5.714, 16.554], [0.526, 8.004, 20.934], [5.779, 0.834, 22.503], [9.277, 4.825, 24.084], [0.524, 0.865, 24.456], [0.502, 8.746, 16.286], [2.44, 2.799, 15.227], [0.874, 9.153, 13.982], [3.554, 8.447, 16.532], [0.476, 10.361, 12.503], [3.506, 6.611, 14.832], [8.1, 2.009, 14.519], [2.441, 6.288, 17.081], [3.909, 1.551, 16.825], [2.308, 2.909, 18.977], [7.73, 10.334, 20.36], [8.174, 8.2, 15.332], [9.262, 8.144, 18.604], [6.808, 0.465, 14.634], [3.981, 8.553, 20.795], [3.646, 6.892, 16.399], [0.685, 1.738, 15.182], [3.903, 2.501, 15.578], [6.131, 6.212, 14.291], [4.643, 3.782, 15.858], [7.999, 7.082, 13.624], [9.023, 9.421, 16.532], [6.226, 7.963, 18.817], [8.061, 0.301, 17.627], [4.077, 1.744, 18.904], [2.637, 0.217, 19.001]]}, "structure_after_r2SCAN": {"cell_angstrom": [10.5, 10.5, 30.0], "elements": "O Si O O O O O O O O O O O Si Si Si O O Si Si O O O O Si Si O Si Si O Si O Si O O O O Si O Si Si O O O Si O O O O O Si O O O O O O O Si O Si O Si O O Si Si Si Si O O O O Hf O O O Hf O O O Hf O O Hf O O Hf Hf O O Hf O O O O Hf O O O O Hf Hf O Hf O Hf Hf O Hf O O O Hf O O Hf O O Hf O O O Hf Hf O Hf O O O O Hf Hf O O Hf O O O O O Hf O O O Zr O O O Zr O O O O O O O O P Zr P O O Zr Zr O O Zr O", "tags": "1001100011101111001100100000111001101100011111010110100111100001110011001211212221112211222111111221212222212112122211212211211122122112211122211111111111111111111111111", "positions_angstrom": [[7.583, 8.547, 12.362], [8.002, 7.991, 6.374], [7.133, 3.147, 7.745], [7.833, 6.612, 9.81], [0.554, 4.342, 9.882], [8.863, 3.274, 5.837], [6.727, 7.056, 5.987], [1.797, 2.548, 8.824], [10.487, 7.524, 13.37], [4.387, 4.862, 12.927], [1.351, 6.22, 11.305], [3.029, 1.208, 6.91], [8.647, 0.371, 11.719], [5.717, 0.439, 13.717], [10.256, 4.896, 15.154], [4.896, 6.242, 13.546], [7.755, 9.486, 5.712], [6.931, 1.698, 5.488], [4.561, 4.381, 11.388], [4.104, 8.776, 12.514], [6.109, 5.636, 8.12], [7.339, 0.576, 7.849], [10.167, 2.048, 13.236], [2.779, 5.827, 8.726], [5.842, 5.8, 6.533], [6.678, 1.872, 8.615], [9.803, 2.257, 8.293], [6.895, 0.259, 6.29], [5.077, 9.176, 9.754], [10.272, 3.287, 15.513], [0.249, 6.104, 12.521], [10.271, 7.116, 8.505], [10.006, 3.238, 6.974], [2.617, 8.453, 12.99], [5.109, 2.893, 11.422], [5.298, 10.439, 6.292], [5.686, 5.292, 10.667], [6.527, 2.16, 11.632], [10.113, 4.796, 7.42], [2.876, 5.554, 7.126], [8.895, 7.682, 9.164], [7.161, 2.08, 10.136], [7.456, 2.752, 12.82], [6.601, 9.718, 10.127], [7.912, 9.52, 11.116], [0.625, 5.071, 13.749], [8.03, 8.326, 7.959], [3.098, 4.354, 10.744], [1.516, 6.285, 6.541], [4.809, 9.625, 13.711], [10.131, 0.996, 11.975], [4.183, 9.732, 8.458], [6.051, 0.703, 12.165], [0.881, 2.665, 6.325], [4.234, 6.1, 6.402], [9.136, 8.84, 10.252], [4.901, 7.371, 12.41], [4.14, 9.448, 11.053], [1.925, 5.241, 10.086], [3.01, 3.944, 6.933], [10.464, 6.344, 7.081], [6.355, 4.455, 5.718], [4.367, 0.51, 7.496], [9.193, 5.917, 12.14], [0.11, 1.826, 10.712], [6.254, 6.313, 9.556], [2.219, 2.569, 7.244], [7.271, 3.165, 6.132], [0.357, 2.765, 9.476], [5.291, 7.605, 9.515], [9.401, 7.14, 6.075], [5.075, 1.674, 8.398], [7.864, 5.296, 20.201], [9.793, 10.281, 23.792], [4.586, 2.698, 20.587], [10.038, 5.72, 19.021], [6.292, 8.818, 22.398], [9.651, 4.129, 20.158], [2.792, 1.041, 22.212], [2.793, 3.566, 22.4], [8.043, 1.075, 24.168], [8.208, 6.749, 18.792], [4.808, 1.749, 14.188], [1.992, 5.783, 19.378], [8.042, 7.699, 22.688], [4.541, 6.326, 24.159], [2.143, 8.574, 18.366], [2.618, 9.349, 20.104], [2.793, 10.283, 23.793], [4.544, 9.134, 24.219], [9.791, 1.035, 22.209], [6.436, 9.261, 19.999], [9.977, 0.258, 14.96], [1.024, 3.214, 20.582], [1.178, 1.115, 17.004], [2.272, 0.102, 14.876], [7.865, 1.548, 18.764], [4.543, 1.075, 24.163], [2.793, 8.816, 22.401], [8.154, 8.011, 20.623], [6.293, 6.292, 22.207], [2.938, 4.432, 20.255], [4.542, 2.45, 22.692], [9.792, 3.561, 22.403], [6.293, 5.035, 23.788], [8.04, 3.885, 24.218], [4.541, 7.702, 22.69], [1.162, 1.85, 18.851], [8.041, 9.133, 24.215], [6.832, 4.893, 15.858], [8.696, 5.326, 14.859], [1.044, 3.882, 24.218], [8.019, 2.783, 20.595], [6.294, 10.284, 23.792], [9.794, 8.812, 22.4], [1.04, 6.323, 24.168], [9.828, 9.263, 20.212], [4.707, 5.272, 20.059], [9.796, 6.285, 22.207], [2.558, 9.919, 16.792], [2.787, 6.29, 22.209], [4.543, 3.885, 24.218], [0.793, 0.18, 19.917], [1.094, 6.765, 17.914], [1.042, 7.696, 22.693], [7.521, 3.032, 15.827], [6.248, 4.133, 20.282], [5.39, 6.372, 16.642], [1.043, 9.132, 24.22], [8.042, 6.326, 24.16], [5.979, 0.482, 19.005], [2.792, 5.034, 23.791], [8.041, 2.448, 22.694], [9.766, 2.656, 18.739], [6.318, 3.032, 18.555], [1.043, 2.447, 22.692], [6.292, 3.568, 22.398], [7.681, 5.453, 17.484], [10.814, 5.79, 16.365], [1.022, 8.169, 20.66], [6.295, 1.042, 22.211], [9.793, 5.033, 23.792], [1.04, 1.073, 24.164], [0.92, 8.788, 16.131], [2.748, 2.853, 15.002], [1.076, 9.167, 13.879], [4.011, 8.543, 16.382], [0.667, 10.345, 12.368], [3.869, 6.684, 14.725], [8.346, 1.961, 14.46], [2.879, 6.392, 16.959], [4.189, 1.527, 16.582], [2.808, 3.078, 18.69], [8.249, 10.516, 20.031], [8.51, 8.153, 15.261], [9.74, 8.29, 18.36], [7.055, 0.429, 14.59], [4.504, 8.718, 20.508], [4.076, 6.991, 16.257], [0.997, 1.768, 14.958], [4.196, 2.531, 15.37], [6.418, 6.086, 14.102], [4.964, 3.781, 15.717], [8.255, 7.076, 13.523], [9.398, 9.41, 16.394], [6.77, 8.159, 18.502], [8.5, 0.453, 17.306], [4.567, 1.894, 18.622], [3.107, 0.392, 18.783]]}, "run_times": ["melt and quench of 2 cells with the learned potential PET-MAD, 64 runs (169 atoms): 2,249 to 5,240 s each on 4 vCPUs (AMD EPYC, Intel Xeon).", "r²SCAN relaxation, 126 runs (169 atoms): 118 to 813 s each on 16 vCPUs (AMD EPYC, Intel Xeon).", "HSE06 single point, 3 runs (169 atoms): 500 to 731 s each on 16 vCPUs (AMD EPYC)."]}